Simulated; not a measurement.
{"material": "amorphous SiO₂/largely crystalline HfO₂ with an oxide layer of 75% Ge and 25% Ti", "family": "dipole layers between amorphous silica and largely crystalline hafnia", "design": {"dopant": "Ge", "codopant": "Ti", "share": 25}, "added_cations_1e14_per_cm2": {"Ge": 5.44, "Ti": 1.81}, "method": "Learned potentials made this structure. NEP89 quenched the two films, and PET-MAD relaxed them, and then, with every mass set to 25 u, melted the middle of the stack at 5000 K, held it at 3200 K for 4.5 ps, cooled it to 1400 K in 9 ps and then to 100 K, and relaxed it. r²SCAN at 500 eV (PAW, Γ point, dipole correction) then relaxed it for up to 12 steps, towards 0.12 eV/Å. Atoms tagged 0 stayed where the potentials put them, and those tagged 2 moved as one body. The undoped stacks' and crystalline oxides' values were calculated beforehand in the DFT code, with the same PAW files. A threshold shift is the vacuum step of a blank, which is the same stack with a layer of HfO₂, less this stack's.", "check_against_measurements": "This method missed its check: for six elements, differences between mean shifts were 0.32 V off, where 0.25 was allowed and predicting no change gives 0.44. That supports a large change's direction, and not its size. The other quantities are unchecked. No measured shift was compared for Ge. Measured with Ti alone, in other stacks: about +0.25 V for 1 nm of its oxide (Maeng et al., Applied Physics Letters 96, 082905, 2010).", "limits": "There is no silicon channel, gate metal or fixed charge, and the layer was put at the interface by hand. The potentials have no explicit long-range electrostatics. PET-MAD's energies favour large dipoles more than r²SCAN's do, so it probably exaggerates differences between layers. The slab's free faces can set its gap. The melt's height is fixed by an assumed volume for each oxide, which the added thickness mostly repeats.", "note": "This is one small glass. Its step scatters from glass to glass by 0.6 to 1.2 V, depending on the layer, so only the mean of many is a prediction. A state's shares are as the DFT code divides it among the atoms, and another division would give other shares.", "zero_of_the_shifts": "The blank only adds HfO₂ to HfO₂, which should shift nothing, yet its vacuum step lies 0.26 ± 0.05 V from that of the stack with no layer, for an unknown cause. So the zero of these shifts is unsure by about that much, and those from the blank were mostly more negative than the measured ones. This layer's mean shift is negative from the blank and positive from the stack with no layer, so the calculation doesn't show which way it moves a threshold.", "threshold_shift_of_all_cells_V": {"mean": -0.03, "standard_error": 0.064, "cells": 124, "mean_from_the_stack_with_no_layer": 0.237}, "r2SCAN": {"vacuum_step_hafnia_less_silica_eV": -0.978, "slab_gap_eV": 3.358, "highest_filled_state_shares": {"O": 0.96, "Si": 0.0, "Hf": 0.04, "Ge": 0.0, "Ti": 0.0}, "lowest_empty_state_shares": {"O": 0.25, "Si": 0.01, "Hf": 0.01, "Ge": 0.05, "Ti": 0.68}, "threshold_shift_V": -0.547, "largest_force_left_eV_per_angstrom": 0.284, "dopants": {"Ge": {"effective_coordination_number": 4.12, "oxygen_bond_angstrom": 1.766, "share_of_its_oxygens_on_Si": 0.36, "share_of_its_oxygens_on_Hf": 0.32}, "Ti": {"effective_coordination_number": 3.76, "oxygen_bond_angstrom": 1.828, "share_of_its_oxygens_on_Si": 0.25, "share_of_its_oxygens_on_Hf": 0.12}}, "Si_O_Si_bridges": 38, "oxygens_on_one_Si": 20, "O_O_bonds": 0}, "structure_from_the_learned_potentials": {"cell_angstrom": [10.5, 10.5, 29.0], "elements": "O Si Si O O O Si O O O O Si O Si Si O Si Si O O O Si Si O O O O O O O O O Si O O O Si Si O O O Si O O O O Si O Si O Si O O O O Si O O Si Si O O Si Si O O Si O Si O O O Hf O O Hf O O Hf O O O Hf Hf Hf O O Hf O O Hf O O Hf O O O Hf O O O O O O Hf Hf O O O O O O O O O O O Hf Hf O O O O O O Hf Hf O O Hf O O Hf Hf Hf O O O O Hf O Hf Hf Hf Ge O O Ge Ti O O O O Ge O Ti Ge O Ge O O O O O O O Ge O", "tags": "110111100111101011111011101101111001010000000011000001100111110010010000122122112221122122111222111111122111211212221221112122122211222221111221111111111111111111111111", "positions_angstrom": [[1.433, 2.576, 9.67], [1.542, 7.95, 9.341], [0.545, 3.571, 8.773], [1.653, 0.798, 11.619], [10.38, 4.648, 9.844], [7.326, 2.505, 11.985], [2.832, 4.276, 13.109], [4.433, 6.752, 5.186], [5.133, 9.379, 5.682], [7.339, 9.928, 9.557], [4.857, 5.499, 9.414], [9.822, 6.027, 10.486], [4.481, 9.42, 13.697], [8.955, 9.348, 6.822], [5.727, 2.025, 15.975], [5.259, 4.156, 5.242], [9.704, 9.334, 13.614], [6.864, 9.096, 18.434], [4.912, 9.612, 10.471], [5.809, 1.562, 10.026], [9.062, 3.096, 18.271], [8.358, 6.497, 8.076], [4.044, 9.877, 15.214], [4.337, 4.863, 13.056], [0.053, 2.823, 11.903], [4.256, 7.725, 7.623], [8.617, 6.622, 9.614], [9.071, 5.964, 11.918], [6.817, 6.023, 8.0], [7.334, 1.819, 15.894], [0.503, 9.149, 12.574], [9.237, 0.369, 13.455], [5.805, 0.03, 9.453], [9.848, 2.943, 7.798], [9.446, 10.3, 8.036], [4.382, 8.558, 16.25], [4.066, 5.213, 5.62], [1.461, 2.359, 11.307], [5.896, 3.523, 7.652], [5.955, 1.586, 5.727], [10.474, 4.151, 5.509], [6.244, 3.152, 6.106], [1.408, 8.662, 7.859], [2.59, 8.597, 5.619], [10.284, 9.016, 5.897], [8.441, 7.936, 7.396], [7.095, 2.474, 10.403], [9.872, 10.307, 10.57], [6.064, 0.06, 6.34], [7.864, 3.404, 5.92], [1.165, 8.214, 6.326], [2.559, 4.74, 5.172], [1.379, 4.453, 7.675], [8.411, 1.762, 9.716], [2.701, 3.039, 12.086], [1.242, 4.994, 6.124], [0.971, 6.608, 6.155], [2.584, 6.724, 9.262], [0.825, 9.991, 11.222], [8.772, 0.199, 9.452], [2.477, 3.916, 14.691], [6.98, 4.011, 9.888], [9.262, 3.897, 6.584], [3.867, 6.323, 8.413], [1.847, 9.248, 10.232], [5.434, 0.229, 7.84], [4.122, 8.143, 6.025], [0.404, 7.226, 10.268], [6.134, 4.733, 8.713], [9.126, 5.378, 7.226], [7.634, 10.082, 6.183], [3.843, 5.244, 7.219], [0.502, 2.445, 18.332], [5.648, 7.686, 22.011], [5.646, 10.409, 21.818], [0.954, 9.927, 16.771], [9.147, 7.686, 22.01], [7.399, 5.2, 23.772], [9.018, 2.245, 12.931], [7.326, 4.702, 16.503], [9.15, 10.409, 21.818], [0.396, 2.759, 23.822], [9.147, 3.907, 23.399], [8.746, 4.548, 19.733], [9.172, 0.194, 19.606], [3.896, 5.2, 23.773], [9.145, 2.435, 22.01], [8.604, 3.252, 16.216], [3.896, 8.008, 23.825], [7.397, 2.758, 23.828], [10.011, 7.66, 19.007], [2.456, 7.147, 14.756], [7.379, 6.018, 20.29], [9.148, 9.156, 23.401], [0.398, 8.008, 23.824], [0.398, 10.451, 23.775], [6.709, 0.173, 18.168], [2.188, 4.931, 19.642], [8.831, 6.049, 18.286], [0.263, 2.686, 16.245], [6.836, 3.57, 19.567], [0.322, 9.331, 19.738], [5.777, 6.199, 18.059], [0.396, 5.201, 23.773], [2.148, 3.906, 23.399], [4.098, 7.714, 18.476], [3.746, 6.499, 20.049], [5.305, 6.169, 15.28], [7.397, 10.449, 23.775], [3.886, 3.935, 19.77], [0.402, 3.932, 19.802], [9.149, 5.16, 21.815], [1.88, 0.947, 17.949], [2.148, 10.409, 21.818], [5.648, 5.16, 21.816], [5.648, 2.435, 22.012], [7.56, 1.228, 20.243], [5.648, 3.907, 23.4], [7.397, 6.571, 22.299], [3.161, 6.345, 17.265], [5.401, 3.224, 14.894], [0.611, 6.469, 20.088], [2.148, 2.434, 22.01], [8.281, 8.869, 19.309], [3.897, 2.759, 23.825], [3.897, 1.32, 22.301], [5.782, 1.661, 19.244], [7.398, 8.008, 23.826], [2.146, 5.16, 21.816], [2.148, 9.156, 23.4], [0.425, 1.283, 20.137], [9.09, 3.496, 14.347], [0.396, 6.57, 22.298], [5.648, 9.156, 23.401], [0.396, 1.32, 22.3], [2.147, 7.686, 22.008], [3.897, 10.45, 23.776], [0.18, 7.014, 13.742], [1.938, 3.902, 17.739], [2.193, 0.018, 19.702], [2.629, 9.036, 18.47], [7.396, 1.32, 22.301], [3.897, 6.571, 22.298], [5.569, 5.085, 19.722], [3.824, 6.907, 15.756], [1.816, 5.387, 12.519], [5.569, 8.697, 19.287], [5.65, 4.806, 14.209], [10.271, 7.08, 15.533], [5.282, 2.397, 17.491], [10.273, 9.188, 15.157], [6.174, 7.517, 12.1], [9.897, 0.506, 17.726], [7.391, 6.383, 17.064], [3.091, 7.746, 12.116], [4.708, 8.611, 12.056], [1.382, 4.054, 16.034], [8.435, 8.355, 13.272], [7.715, 6.833, 12.704], [7.128, 8.17, 17.142], [4.926, 0.671, 15.564], [2.463, 10.121, 15.485], [7.144, 5.356, 13.508], [0.335, 5.413, 16.078], [3.963, 1.025, 20.061], [8.561, 6.812, 15.672], [1.818, 7.038, 13.103], [0.371, 7.998, 17.252]]}, "structure_after_r2SCAN": {"cell_angstrom": [10.5, 10.5, 29.0], "elements": "O Si Si O O O Si O O O O Si O Si Si O Si Si O O O Si Si O O O O O O O O O Si O O O Si Si O O O Si O O O O Si O Si O Si O O O O Si O O Si Si O O Si Si O O Si O Si O O O Hf O O Hf O O Hf O O O Hf Hf Hf O O Hf O O Hf O O Hf O O O Hf O O O O O O Hf Hf O O O O O O O O O O O Hf Hf O O O O O O Hf Hf O O Hf O O Hf Hf Hf O O O O Hf O Hf Hf Hf Ge O O Ge Ti O O O O Ge O Ti Ge O Ge O O O O O O O Ge O", "tags": "110111100111101011111011101101111001010000000011000001100111110010010000122122112221122122111222111111122111211212221221112122122211222221111221111111111111111111111111", "positions_angstrom": [[1.512, 2.583, 9.588], [1.583, 7.943, 9.316], [0.545, 3.571, 8.773], [1.919, 0.807, 11.484], [10.426, 4.637, 9.872], [7.635, 2.702, 12.016], [3.477, 4.095, 12.953], [4.433, 6.752, 5.186], [5.133, 9.379, 5.682], [7.451, 9.998, 9.569], [4.859, 5.494, 9.416], [9.877, 6.042, 10.462], [5.214, 9.402, 13.744], [8.955, 9.348, 6.822], [6.61, 1.895, 16.045], [5.259, 4.156, 5.242], [10.043, 9.46, 13.658], [7.997, 9.154, 18.503], [5.099, 9.671, 10.498], [5.986, 1.612, 10.086], [10.146, 3.252, 18.29], [8.358, 6.497, 8.076], [4.859, 9.783, 15.293], [5.052, 4.49, 12.903], [0.379, 2.832, 11.926], [4.256, 7.725, 7.623], [8.606, 6.555, 9.632], [9.301, 5.988, 11.973], [6.817, 6.023, 8.0], [8.22, 1.733, 15.918], [0.702, 9.255, 12.52], [9.476, 0.459, 13.471], [5.927, 0.107, 9.447], [9.848, 2.943, 7.798], [9.446, 10.3, 8.036], [5.143, 8.382, 16.277], [4.066, 5.213, 5.62], [1.726, 2.366, 11.201], [5.896, 3.523, 7.652], [5.955, 1.586, 5.727], [10.474, 4.151, 5.509], [6.244, 3.152, 6.106], [1.408, 8.662, 7.859], [2.59, 8.597, 5.619], [10.284, 9.016, 5.897], [8.441, 7.936, 7.396], [7.267, 2.554, 10.454], [10.062, 10.354, 10.511], [6.064, 0.06, 6.34], [7.864, 3.404, 5.92], [1.165, 8.214, 6.326], [2.559, 4.74, 5.172], [1.379, 4.453, 7.675], [8.565, 1.811, 9.764], [3.064, 3.03, 11.815], [1.242, 4.994, 6.124], [0.971, 6.608, 6.155], [2.574, 6.678, 9.254], [1.021, 10.025, 11.157], [8.893, 0.248, 9.471], [3.16, 3.585, 14.482], [7.052, 4.045, 9.857], [9.262, 3.897, 6.584], [3.867, 6.323, 8.413], [2.016, 9.186, 10.218], [5.434, 0.229, 7.84], [4.122, 8.143, 6.025], [0.387, 7.274, 10.181], [6.134, 4.733, 8.713], [9.126, 5.378, 7.226], [7.634, 10.082, 6.183], [3.843, 5.244, 7.219], [1.543, 2.513, 18.356], [6.786, 7.77, 22.052], [6.785, 10.493, 21.858], [1.603, 10.209, 16.531], [10.286, 7.77, 22.05], [8.538, 5.284, 23.813], [9.336, 2.351, 12.982], [8.361, 4.742, 16.632], [10.288, 10.493, 21.859], [1.535, 2.843, 23.863], [10.286, 3.991, 23.44], [9.89, 4.669, 19.768], [10.286, 0.263, 19.728], [5.035, 5.284, 23.814], [10.284, 2.519, 22.05], [9.47, 3.186, 16.288], [5.035, 8.092, 23.865], [8.536, 2.842, 23.869], [11.236, 7.803, 18.986], [3.028, 7.253, 14.913], [8.499, 6.074, 20.301], [10.287, 9.24, 23.442], [1.536, 8.092, 23.865], [1.537, 10.534, 23.816], [7.731, 0.211, 18.238], [3.323, 5.106, 19.468], [9.979, 6.193, 18.314], [1.12, 2.569, 16.192], [7.935, 3.615, 19.587], [1.453, 9.437, 19.821], [6.818, 6.199, 18.079], [1.535, 5.284, 23.814], [3.287, 3.99, 23.44], [5.37, 7.782, 18.592], [4.969, 6.558, 20.13], [5.241, 5.513, 15.55], [8.536, 10.533, 23.816], [4.951, 4.031, 19.662], [1.567, 4.074, 19.73], [10.288, 5.244, 21.856], [2.799, 0.886, 17.911], [3.287, 10.493, 21.859], [6.787, 5.244, 21.857], [6.787, 2.519, 22.053], [8.672, 1.297, 20.287], [6.787, 3.99, 23.44], [8.536, 6.655, 22.34], [3.845, 6.454, 17.712], [6.25, 3.019, 14.899], [1.734, 6.578, 20.103], [3.287, 2.518, 22.051], [9.471, 8.935, 19.255], [5.036, 2.843, 23.866], [5.036, 1.404, 22.342], [6.87, 1.724, 19.314], [8.537, 8.092, 23.867], [3.285, 5.244, 21.857], [3.286, 9.24, 23.441], [1.494, 1.429, 20.171], [9.718, 3.564, 14.387], [1.535, 6.654, 22.339], [6.787, 9.24, 23.442], [1.535, 1.404, 22.34], [3.286, 7.77, 22.049], [5.036, 10.534, 23.817], [0.846, 7.069, 13.688], [2.943, 3.856, 17.546], [3.302, 0.122, 19.718], [3.978, 9.053, 18.902], [8.535, 1.404, 22.342], [5.036, 6.655, 22.339], [6.665, 5.112, 19.788], [4.262, 6.81, 16.047], [2.56, 5.369, 12.603], [6.823, 8.685, 19.489], [6.104, 4.644, 14.301], [11.23, 7.119, 15.519], [6.255, 2.355, 17.55], [10.856, 9.381, 15.092], [6.633, 7.569, 12.06], [10.782, 0.658, 17.802], [8.477, 6.416, 17.188], [3.582, 7.848, 12.171], [5.198, 8.682, 12.067], [2.237, 3.926, 15.907], [8.829, 8.369, 13.502], [8.082, 6.916, 12.854], [8.06, 8.202, 17.2], [5.829, 0.489, 15.733], [3.296, 10.12, 15.498], [7.476, 5.663, 13.94], [1.326, 5.397, 15.948], [5.059, 1.158, 20.116], [9.545, 6.878, 15.756], [2.506, 6.985, 13.201], [1.409, 8.267, 17.142]]}, "run_times": ["melt and quench of 2 cells with the learned potential PET-MAD, 64 runs (168 atoms): 2,478 to 6,967 s each on 4 vCPUs (AMD EPYC, Intel Xeon).", "r²SCAN relaxation, 127 runs (168 atoms): 91 to 1,007 s each on 16 vCPUs (AMD EPYC, Intel Xeon).", "HSE06 single point, 4 runs (168 atoms): 656 to 1,028 s each on 16 vCPUs (AMD EPYC, Intel Xeon)."]}